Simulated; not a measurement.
{"material": "Au₃Zn on GaP(001)", "family": "metallic compounds on III–V and II–VI semiconductors", "design": {"semiconductor": "GaP", "face": "(001)", "contact": "Au3Zn"}, "name": "Au₃Zn on GaP(001)", "semiconductor": "GaP", "semiconductor_face": "(001)", "contact": "Au3Zn", "contact_structure": "relaxed from COD 1510522", "contact_space_group": "Cmce", "spin": "none, so any magnetic order is left out", "terminating_element": null, "segregated_element": null, "method": "Periodic cells of alternating semiconductor and contact, each with two interfaces and its own orientation of the contact, which takes the strain. The learned potential PET-MAD chose each cell's endings and arrangement. Our DFT code then relaxed all but the semiconductor's middle in r²SCAN (PAW, 480 eV). A barrier joins r²SCAN's Fermi level to the bulk's HSE06 band edges through the electrostatic potential in that middle, with spin–orbit coupling in the valence edge. It and the interface energy are means of the cell's two interfaces. The interface energy is against the bulk semiconductor and the strained contact, whose strain energy is the learned potential's, at the chemical potentials given, which are in the middle of any range that is left free, and against the pure element for any added atoms. That with no reservoir has each cell at the potentials that favour it least, of those that the two crystals allow. A relaxation has settled once its forces are under 0.12 eV/Å and the next step promises under 0.03 eV, or once they are under 0.35 eV/Å and two steps have gained under 0.03 eV.", "check_against_measurements": {"summary": "This method failed its comparison with measurements on such contacts. Against 47 published barriers of cleanly laid contacts on III–V crystals, nearly all pure metals and two on an antimony-covered face, it was 0.30 eV off (root mean square), and 0.19 eV too low on average. The difference between two contacts on one crystal was 0.22 eV off, which is worse than the 0.17 eV of predicting none, though the difference between two semiconductors under one metal did beat that. These compounds, the ordered alloys and interface energies are unchecked. So these values are this method's, and aren't known to be a real contact's.", "properties": {}}, "notes": ["every interface is clean and at 0 K; the search lets the outer 3 to 4 Å of each crystal mix, which for a reactive metal can take up most or all of the contact, as that may be only 11 Å thick", "the search is short and can miss the lowest arrangement, and the barriers have no image lowering or band bending", "the k-mesh is shifted to leave out the zone's centre, so states at a band's very edge aren't sampled; a negative barrier means that the Fermi level lies in the band, and its size is rough", "VASP supplied the band edges' small steps from the k-mesh to the true extrema, and the spin–orbit shift"], "electron_barrier_eV": 1.42, "hole_barrier_eV": 0.82, "hse06_band_gap_eV": 2.23, "interface_energy_J_per_m2": 0.62, "interface_energy_with_no_reservoir_J_per_m2": 0.99, "values_are": "means over the cells", "cells_without_a_result": 0, "barrier_standard_error_eV": 0.1, "barrier_standard_error_is": "from the 0.14 eV by which such a contact's cells usually scatter", "chemical_potentials_against_the_elements_eV": {"Ga": -0.53, "P": -0.53, "Au": -0.1, "Zn": -0.31}, "cells": [{"contact_face": "(100)", "contact_strains_percent": [-3.5, -3.9], "area_angstrom2": 59.4, "formula": "Au40Ga36P32Zn16", "electron_barrier_eV": 1.49, "hole_barrier_eV": 0.74, "interface_energy_J_per_m2": 0.47, "k_mesh": [4, 4, 1], "largest_force_eV_per_angstrom": 0.023, "relaxation_settled": true, "thickest_mixed_layer_angstrom": 0.0, "contact_atoms": 56, "contact_atoms_over_3.6_angstrom_from_the_semiconductors": 40, "structure_from_the_learned_potential": {"lattice_angstrom": [[7.707, 0.0, 0.0], [0.0, 7.707, 0.0], [1.958, -1.895, 39.195]], "species": ["Au", "Au", "Au", "Au", "Au", "Au", "Au", "Au", "Zn", "Zn", "Zn", "Zn", "Au", "Au", "Au", "Au", "Ga", "Ga", "Ga", "Ga", "P", "P", "P", "P", "Ga", "Ga", "Ga", "Ga", "P", "P", "P", "P", "Ga", "Ga", "Ga", "Ga", "P", "P", "P", "P", "Ga", "Ga", "Ga", "Ga", "P", "P", "P", "P", "Ga", "Ga", "Ga", "Ga", "P", "P", "P", "P", "Ga", "Ga", "Ga", "Ga", "P", "P", "P", "P", "Ga", "Ga", "Ga", "Ga", "P", "P", "P", "P", "Ga", "Ga", "Ga", "Ga", "P", "P", "P", "P", "Ga", "Ga", "Ga", "Ga", "Au", "Au", "Au", "Au", "Zn", "Zn", "Zn", "Zn", "Au", "Au", "Au", "Au", "Au", "Au", "Au", "Au", "Zn", "Zn", "Zn", "Zn", "Au", "Au", "Au", "Au", "Au", "Au", "Au", "Au", "Au", "Au", "Au", "Au", "Au", "Au", "Au", "Au", "Zn", "Zn", "Zn", "Zn"], "cartesian_positions_angstrom": [[5.781, 1.92, -15.85], [1.927, 5.773, -15.85], [-0.001, 3.847, -15.852], [3.854, 3.847, -15.853], [1.927, 1.921, -15.844], [3.853, -0.007, -15.848], [0.001, -0.007, -15.848], [5.781, 5.774, -15.841], [3.856, 1.92, -13.911], [7.702, 1.92, -13.911], [3.847, 5.772, -13.91], [0.004, 5.772, -13.91], [5.778, 7.693, -13.344], [5.778, 3.845, -13.345], [1.924, -0.009, -13.344], [1.924, 3.839, -13.344], [-0.004, 7.705, -11.629], [3.85, 7.705, -11.629], [-0.004, 3.852, -11.629], [3.85, 3.852, -11.629], [3.856, 5.778, -10.227], [0.002, 5.778, -10.225], [3.856, 1.924, -10.227], [0.002, 1.924, -10.225], [1.93, 1.927, -8.857], [5.782, 5.781, -8.856], [1.93, 5.781, -8.857], [5.782, 1.927, -8.856], [1.926, 3.853, -7.497], [1.926, -0.0, -7.497], [5.782, -0.0, -7.496], [5.783, 3.853, -7.496], [3.855, 3.855, -6.131], [3.855, 0.001, -6.131], [0.002, 3.855, -6.13], [0.002, 0.001, -6.13], [3.854, 5.781, -4.769], [3.854, 1.927, -4.769], [0.0, 5.781, -4.769], [0.0, 1.927, -4.769], [5.781, 1.927, -3.406], [5.781, 5.781, -3.406], [1.927, 1.927, -3.406], [1.927, 5.781, -3.406], [5.781, 3.854, -2.044], [5.781, 0.0, -2.044], [1.927, 3.854, -2.044], [1.927, 0.0, -2.044], [0.0, 0.0, -0.681], [0.0, 3.854, -0.681], [3.854, 0.0, -0.681], [3.854, 3.854, -0.681], [0.0, 1.927, 0.681], [0.0, 5.781, 0.681], [3.854, 1.927, 0.681], [3.854, 5.781, 0.681], [1.927, 5.781, 2.044], [1.927, 1.927, 2.044], [5.781, 5.781, 2.044], [5.781, 1.927, 2.044], [1.927, 0.0, 3.406], [1.927, 3.854, 3.406], [5.781, 0.0, 3.406], [5.781, 3.854, 3.406], [3.854, 3.854, 4.769], [3.854, 0.0, 4.769], [7.708, 3.854, 4.769], [7.708, 0.0, 4.769], [3.852, 5.78, 6.132], [3.852, 1.926, 6.132], [7.706, 5.78, 6.132], [7.706, 1.926, 6.132], [5.78, 5.781, 7.493], [1.926, 1.928, 7.493], [5.78, 1.928, 7.493], [1.926, 5.781, 7.493], [1.927, -0.0, 8.86], [5.78, 3.854, 8.86], [1.926, 3.854, 8.86], [5.78, 7.707, 8.86], [-0.0, 3.859, 10.264], [-0.0, 7.712, 10.264], [3.854, 3.858, 10.263], [3.854, 7.712, 10.263], [3.866, 5.784, 11.98], [0.012, 1.93, 11.98], [3.868, 1.93, 11.98], [0.014, 5.783, 11.98], [5.799, 3.862, 12.541], [1.946, 0.01, 12.541], [1.947, 3.86, 12.541], [5.8, 0.008, 12.541], [1.954, 5.793, 14.48], [5.804, 5.793, 14.481], [5.808, 1.939, 14.482], [0.026, 3.868, 14.48], [1.951, 1.939, 14.484], [0.026, 0.011, 14.482], [3.879, 0.014, 14.483], [3.879, 3.864, 14.484], [0.03, 5.796, 16.53], [3.883, 1.943, 16.531], [3.882, 5.798, 16.53], [0.028, 1.944, 16.53], [1.956, 0.017, 16.8], [5.81, 3.872, 16.8], [1.957, 3.871, 16.801], [5.812, 0.016, 16.801], [0.03, 4.408, 18.913], [3.883, 0.554, 18.913], [2.492, 5.8, 18.912], [6.346, 1.946, 18.912], [1.422, 1.945, 18.914], [5.276, 5.799, 18.914], [3.884, 3.337, 18.915], [0.03, 7.191, 18.915], [1.957, 3.876, 21.027], [5.811, 0.021, 21.027], [5.812, 3.876, 21.028], [1.958, 0.021, 21.027], [0.03, 1.951, 21.3], [3.884, 5.804, 21.301], [0.03, 5.801, 21.302], [3.884, 1.948, 21.301]]}, "structure_relaxed_in_r2scan": {"lattice_angstrom": [[7.707, 0.0, 0.0], [0.0, 7.707, 0.0], [1.95, -1.904, 39.12]], "species": ["Au", "Au", "Au", "Au", "Au", "Au", "Au", "Au", "Zn", "Zn", "Zn", "Zn", "Au", "Au", "Au", "Au", "Ga", "Ga", "Ga", "Ga", "P", "P", "P", "P", "Ga", "Ga", "Ga", "Ga", "P", "P", "P", "P", "Ga", "Ga", "Ga", "Ga", "P", "P", "P", "P", "Ga", "Ga", "Ga", "Ga", "P", "P", "P", "P", "Ga", "Ga", "Ga", "Ga", "P", "P", "P", "P", "Ga", "Ga", "Ga", "Ga", "P", "P", "P", "P", "Ga", "Ga", "Ga", "Ga", "P", "P", "P", "P", "Ga", "Ga", "Ga", "Ga", "P", "P", "P", "P", "Ga", "Ga", "Ga", "Ga", "Au", "Au", "Au", "Au", "Zn", "Zn", "Zn", "Zn", "Au", "Au", "Au", "Au", "Au", "Au", "Au", "Au", "Zn", "Zn", "Zn", "Zn", "Au", "Au", "Au", "Au", "Au", "Au", "Au", "Au", "Au", "Au", "Au", "Au", "Au", "Au", "Au", "Au", "Zn", "Zn", "Zn", "Zn"], "cartesian_positions_angstrom": [[5.781, 1.923, -15.874], [1.927, 5.777, -15.874], [0.001, 3.849, -15.841], [3.853, 3.849, -15.842], [1.927, 1.922, -15.866], [3.855, -0.004, -15.838], [-0.0, -0.004, -15.839], [5.781, 5.776, -15.865], [3.858, 1.923, -13.896], [7.702, 1.922, -13.896], [3.848, 5.775, -13.896], [0.005, 5.775, -13.896], [5.78, 7.698, -13.334], [5.78, 3.851, -13.336], [1.926, -0.002, -13.336], [1.926, 3.844, -13.334], [-0.005, 7.704, -11.636], [3.857, 7.704, -11.636], [0.003, 3.85, -11.635], [3.849, 3.85, -11.635], [3.853, 5.777, -10.248], [-0.0, 5.777, -10.248], [3.853, 1.924, -10.248], [-0.001, 1.924, -10.248], [1.927, 1.926, -8.876], [5.78, 5.78, -8.876], [1.927, 5.779, -8.876], [5.78, 1.925, -8.876], [1.927, 3.853, -7.506], [1.927, -0.001, -7.506], [5.781, -0.001, -7.506], [5.781, 3.853, -7.506], [3.854, 3.854, -6.139], [3.854, -0.0, -6.139], [0.0, 3.854, -6.139], [-0.0, -0.0, -6.139], [3.854, 5.781, -4.769], [3.854, 1.927, -4.769], [0.0, 5.781, -4.769], [0.0, 1.927, -4.769], [5.781, 1.927, -3.406], [5.781, 5.781, -3.406], [1.927, 1.927, -3.406], [1.927, 5.781, -3.406], [5.781, 3.854, -2.044], [5.781, 0.0, -2.044], [1.927, 3.854, -2.044], [1.927, 0.0, -2.044], [0.0, 0.0, -0.681], [0.0, 3.854, -0.681], [3.854, 0.0, -0.681], [3.854, 3.854, -0.681], [0.0, 1.927, 0.681], [0.0, 5.781, 0.681], [3.854, 1.927, 0.681], [3.854, 5.781, 0.681], [1.927, 5.781, 2.044], [1.927, 1.927, 2.044], [5.781, 5.781, 2.044], [5.781, 1.927, 2.044], [1.927, 0.0, 3.406], [1.927, 3.854, 3.406], [5.781, 0.0, 3.406], [5.781, 3.854, 3.406], [3.854, 3.854, 4.769], [3.854, 0.0, 4.769], [7.708, 3.854, 4.769], [7.708, 0.0, 4.769], [3.855, 5.781, 6.137], [3.855, 1.927, 6.138], [7.709, 5.781, 6.138], [7.709, 1.927, 6.137], [5.782, 5.784, 7.508], [1.929, 1.93, 7.508], [5.783, 1.93, 7.508], [1.929, 5.784, 7.508], [1.931, 0.004, 8.883], [5.784, 3.857, 8.883], [1.931, 3.857, 8.883], [5.784, 7.711, 8.883], [0.005, 3.854, 10.272], [0.005, 7.716, 10.273], [3.859, 3.862, 10.272], [3.859, 7.708, 10.272], [3.863, 5.786, 11.974], [0.01, 1.932, 11.974], [3.865, 1.932, 11.976], [0.011, 5.786, 11.976], [5.793, 3.863, 12.541], [1.94, 0.01, 12.541], [1.942, 3.86, 12.541], [5.795, 0.007, 12.542], [1.946, 5.793, 14.52], [5.799, 5.793, 14.522], [5.8, 1.939, 14.521], [0.019, 3.866, 14.484], [1.945, 1.939, 14.522], [0.019, 0.012, 14.489], [3.872, 0.013, 14.486], [3.872, 3.866, 14.491], [0.022, 5.796, 16.519], [3.875, 1.942, 16.52], [3.875, 5.796, 16.516], [0.021, 1.943, 16.516], [1.948, 0.016, 16.841], [5.803, 3.87, 16.841], [1.948, 3.87, 16.841], [5.802, 0.016, 16.841], [0.023, 4.429, 18.888], [3.876, 0.575, 18.887], [2.508, 5.798, 18.892], [6.361, 1.944, 18.892], [1.392, 1.944, 18.892], [5.246, 5.798, 18.892], [3.876, 3.314, 18.888], [0.022, 7.167, 18.888], [1.949, 3.872, 20.937], [5.803, 0.018, 20.937], [5.805, 3.872, 20.937], [1.951, 0.018, 20.937], [0.024, 1.947, 21.257], [3.877, 5.8, 21.258], [0.024, 5.798, 21.262], [3.877, 1.944, 21.261]]}}, {"contact_face": "(001)", "contact_strains_percent": [-1.6, -3.9], "area_angstrom2": 44.6, "formula": "Au33Ga27P24Zn12", "electron_barrier_eV": 1.34, "hole_barrier_eV": 0.89, "interface_energy_J_per_m2": 0.77, "rough_electron_barriers_at_the_semiconductors_upper_and_lower_faces_from_the_field_in_its_middle_eV": [1.42, 1.25], "k_mesh": [6, 4, 1], "largest_force_eV_per_angstrom": 0.033, "relaxation_settled": true, "thickest_mixed_layer_angstrom": 0.0, "contact_atoms": 45, "contact_atoms_over_3.6_angstrom_from_the_semiconductors": 35, "structure_from_the_learned_potential": {"lattice_angstrom": [[3.854, 3.854, 0.0], [-7.707, 3.854, 0.0], [-4.618, 1.214, 41.072]], "species": ["Au", "Zn", "Au", "Zn", "Au", "Au", "Zn", "Au", "Au", "Ga", "Ga", "Ga", "P", "P", "P", "Ga", "Ga", "Ga", "P", "P", "P", "Ga", "Ga", "Ga", "P", "P", "P", "Ga", "Ga", "Ga", "P", "P", "P", "Ga", "Ga", "Ga", "P", "P", "P", "Ga", "Ga", "Ga", "P", "P", "P", "Ga", "Ga", "Ga", "P", "P", "P", "Ga", "Ga", "Ga", "P", "P", "P", "Ga", "Ga", "Ga", "Au", "Au", "Au", "Zn", "Au", "Au", "Au", "Zn", "Zn", "Au", "Au", "Au", "Au", "Zn", "Zn", "Au", "Au", "Au", "Au", "Au", "Au", "Zn", "Zn", "Au", "Au", "Au", "Au", "Au", "Au", "Zn", "Zn", "Au", "Au", "Au", "Au", "Au"], "cartesian_positions_angstrom": [[-4.73, 6.426, -16.282], [-1.669, 1.147, -15.444], [0.338, 2.871, -15.13], [-2.569, 5.517, -14.935], [-4.444, 3.244, -14.051], [-7.186, 3.95, -14.024], [-5.239, 5.673, -13.822], [-1.748, 3.466, -13.379], [1.737, 4.183, -13.018], [-3.595, 3.8, -11.692], [-0.099, 0.055, -11.566], [-0.159, 3.84, -11.508], [-3.829, 5.756, -10.315], [-3.888, 1.958, -10.22], [0.009, 1.923, -10.161], [-1.949, 5.809, -8.855], [-5.737, 5.767, -8.862], [-1.951, 1.912, -8.834], [-1.935, 3.862, -7.508], [1.933, 3.838, -7.494], [-5.779, 3.859, -7.487], [-3.848, 3.853, -6.125], [0.001, 0.007, -6.123], [-0.005, 3.85, -6.134], [-3.854, 5.781, -4.769], [0.0, 1.927, -4.769], [-3.854, 1.927, -4.769], [-1.927, 1.927, -3.406], [-1.927, 5.781, -3.406], [1.927, 1.927, -3.406], [-1.927, 3.854, -2.044], [-5.781, 3.854, -2.044], [1.927, 3.854, -2.044], [0.0, 0.0, -0.681], [0.0, 3.854, -0.681], [-3.854, 3.854, -0.681], [0.0, 1.927, 0.681], [-3.854, 1.927, 0.681], [-3.854, 5.781, 0.681], [-1.927, 5.781, 2.044], [1.927, 1.927, 2.044], [-1.927, 1.927, 2.044], [-5.781, 3.854, 3.406], [1.927, 3.854, 3.406], [-1.927, 3.854, 3.406], [0.0, 3.854, 4.769], [-3.854, 3.854, 4.769], [0.0, 0.0, 4.769], [-3.835, 1.922, 6.132], [-3.87, 5.783, 6.128], [-0.008, 1.927, 6.136], [-1.926, 5.765, 7.453], [1.912, 1.937, 7.5], [-1.917, 1.93, 7.522], [-5.773, 3.827, 8.804], [-1.911, 3.875, 8.874], [1.89, 3.858, 8.907], [-3.842, 7.616, 10.172], [-3.853, 3.797, 10.214], [-0.032, 4.015, 10.337], [-0.131, 1.9, 11.764], [-3.809, 5.761, 11.872], [-3.778, 2.029, 12.023], [-5.98, 4.057, 12.225], [-1.706, 3.869, 12.964], [-1.706, 1.188, 14.004], [-4.292, 3.956, 14.121], [0.482, 3.003, 14.114], [-2.579, 6.063, 14.232], [-0.336, 5.231, 15.297], [-6.863, 4.58, 15.347], [-4.923, 6.496, 15.381], [-2.267, 3.323, 16.051], [-4.616, 4.256, 16.96], [-1.357, 0.991, 16.988], [-2.443, 5.984, 17.059], [0.365, 3.137, 17.074], [-3.622, 1.977, 18.177], [-4.887, 6.466, 18.512], [-6.829, 4.554, 18.525], [-1.696, 3.905, 18.958], [-2.635, 6.177, 20.031], [0.585, 2.961, 20.024], [-1.564, 1.258, 20.044], [-4.347, 4.028, 20.035], [-0.359, 5.225, 21.118], [-6.795, 4.59, 21.567], [-4.871, 6.515, 21.561], [-2.33, 3.306, 21.931], [-4.561, 4.292, 23.105], [-1.353, 1.07, 23.065], [-2.419, 5.979, 22.956], [0.39, 3.202, 22.974], [-3.623, 1.939, 24.153], [-4.937, 6.624, 24.72], [-6.876, 4.681, 24.61]]}, "structure_relaxed_in_r2scan": {"lattice_angstrom": [[3.854, 3.854, 0.0], [-7.707, 3.854, 0.0], [-4.647, 1.247, 41.038]], "species": ["Au", "Zn", "Au", "Zn", "Au", "Au", "Zn", "Au", "Au", "Ga", "Ga", "Ga", "P", "P", "P", "Ga", "Ga", "Ga", "P", "P", "P", "Ga", "Ga", "Ga", "P", "P", "P", "Ga", "Ga", "Ga", "P", "P", "P", "Ga", "Ga", "Ga", "P", "P", "P", "Ga", "Ga", "Ga", "P", "P", "P", "Ga", "Ga", "Ga", "P", "P", "P", "Ga", "Ga", "Ga", "P", "P", "P", "Ga", "Ga", "Ga", "Au", "Au", "Au", "Zn", "Au", "Au", "Au", "Zn", "Zn", "Au", "Au", "Au", "Au", "Zn", "Zn", "Au", "Au", "Au", "Au", "Au", "Au", "Zn", "Zn", "Au", "Au", "Au", "Au", "Au", "Au", "Zn", "Zn", "Au", "Au", "Au", "Au", "Au"], "cartesian_positions_angstrom": [[-4.692, 6.403, -16.265], [-1.635, 1.144, -15.443], [0.366, 2.866, -15.145], [-2.545, 5.53, -14.873], [-4.426, 3.33, -14.101], [-7.194, 3.966, -14.022], [-5.254, 5.71, -13.781], [-1.719, 3.434, -13.388], [1.728, 4.213, -13.001], [-3.567, 3.804, -11.707], [-0.102, 0.04, -11.561], [-0.162, 3.832, -11.486], [-3.831, 5.747, -10.308], [-3.896, 1.965, -10.22], [-0.002, 1.91, -10.154], [-1.951, 5.811, -8.856], [-5.744, 5.761, -8.869], [-1.961, 1.91, -8.842], [-1.933, 3.861, -7.508], [1.927, 3.835, -7.496], [-5.783, 3.86, -7.479], [-3.848, 3.852, -6.129], [-0.006, 0.006, -6.126], [-0.006, 3.848, -6.137], [-3.854, 5.781, -4.769], [0.0, 1.927, -4.769], [-3.854, 1.927, -4.769], [-1.927, 1.927, -3.406], [-1.927, 5.781, -3.406], [1.927, 1.927, -3.406], [-1.927, 3.854, -2.044], [-5.781, 3.854, -2.044], [1.927, 3.854, -2.044], [0.0, 0.0, -0.681], [0.0, 3.854, -0.681], [-3.854, 3.854, -0.681], [0.0, 1.927, 0.681], [-3.854, 1.927, 0.681], [-3.854, 5.781, 0.681], [-1.927, 5.781, 2.044], [1.927, 1.927, 2.044], [-1.927, 1.927, 2.044], [-5.781, 3.854, 3.406], [1.927, 3.854, 3.406], [-1.927, 3.854, 3.406], [0.0, 3.854, 4.769], [-3.854, 3.854, 4.769], [0.0, 0.0, 4.769], [-3.831, 1.922, 6.13], [-3.866, 5.78, 6.13], [0.001, 1.928, 6.136], [-1.921, 5.758, 7.459], [1.918, 1.937, 7.515], [-1.91, 1.925, 7.527], [-5.782, 3.819, 8.808], [-1.899, 3.869, 8.883], [1.9, 3.859, 8.914], [-3.842, 7.586, 10.186], [-3.858, 3.772, 10.182], [-0.014, 4.043, 10.341], [-0.179, 1.896, 11.741], [-3.796, 5.707, 11.847], [-3.717, 2.046, 12.019], [-5.992, 4.059, 12.194], [-1.681, 3.897, 12.973], [-1.695, 1.24, 14.05], [-4.299, 3.958, 14.115], [0.515, 3.018, 14.073], [-2.571, 6.084, 14.21], [-0.343, 5.222, 15.294], [-6.864, 4.593, 15.326], [-4.916, 6.496, 15.385], [-2.286, 3.335, 16.077], [-4.627, 4.245, 16.974], [-1.353, 0.988, 16.992], [-2.44, 5.975, 17.079], [0.357, 3.134, 17.084], [-3.605, 1.967, 18.175], [-4.888, 6.469, 18.503], [-6.825, 4.552, 18.512], [-1.696, 3.881, 18.98], [-2.637, 6.175, 20.018], [0.587, 2.95, 20.016], [-1.552, 1.237, 20.065], [-4.354, 4.041, 20.027], [-0.369, 5.237, 21.069], [-6.786, 4.58, 21.578], [-4.872, 6.511, 21.558], [-2.346, 3.296, 21.925], [-4.574, 4.312, 23.113], [-1.342, 1.07, 23.057], [-2.41, 5.974, 22.928], [0.377, 3.219, 22.911], [-3.618, 1.947, 24.1], [-4.945, 6.642, 24.71], [-6.902, 4.724, 24.628]]}}], "notes_on_the_results": {"notes": ["the search could add or remove atoms at the chemical potentials given, as if from a reservoir, and the interface energy includes what that gained; had the two crystals been their only source, with pure elements left over, the same cells would give 0.99 J/m², or less if those elements reacted in turn"]}, "run_times": ["structure search with the learned potential PET-MAD, 2 runs (96 to 124 atoms): 497 to 525 s each on 16 vCPUs (AMD EPYC).", "r²SCAN relaxation in our DFT code, 2 runs (96 to 124 atoms): 100 to 201 s each on 16 vCPUs (AMD EPYC, Intel Xeon).", "r²SCAN single point in our DFT code (124 atoms): 694 s on 16 vCPUs (AMD EPYC).", "r²SCAN single point in our DFT code (96 atoms): 187 s on 16 vCPUs (Intel Xeon)."]}